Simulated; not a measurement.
{"formula": "CaRuO3", "space_group": "P6_322", "property": "plasma frequency and Fermi velocity", "method": {"name": "r²SCAN", "program": "The DFT code and BoltzTraP2 26.3.1", "known_error": "In our tests on 28 metals, its plasma frequencies missed the measured ones by 13% in the median and were mostly too high, most of all in the magnets Fe and FeSn, at 1.7 and 2.6 times the measured."}, "notes": ["BoltzTraP2 interpolated the bands from 13104 irreducible k-points. The sums over the Fermi surface are at 300 K, without spin–orbit coupling. The plasma frequency is Drude's, unscreened. All electrons are taken to have one mean free path λ, which isn't calculated. Correlations that make electrons heavier are left out.", "These are the figures of the magnetic order that is given, and can change much with that order.", "The remaining notes are on the crystal's structure and ground state.", "Without a U, r²SCAN can turn an insulating oxide or halide with moments into a metal.", "r²SCAN can give a metal moments that are too large, or that the real one lacks, and can choose the wrong order."], "caution": "Some of these results are doubtful; see the notes after them.", "values": {"plasma_frequency_eV": 2.55, "rms_fermi_velocity_1e5_m_per_s": 3.42, "resistivity_times_mean_free_path_1e-16_ohm_m2": 29.1, "lowest_plasma_frequency_eV": 0.15, "highest_plasma_frequency_eV": 4.4, "resistivity_times_mean_free_path_along_best_axis_1e-16_ohm_m2": 9.76, "resistivity_times_mean_free_path_along_worst_axis_1e-16_ohm_m2": null}, "structure": {"cell": {"a": 5.505, "c": 5.085}, "sites": [["Ca", "2c", "1/3", "2/3", 0.25], ["Ru", "2b", 0, 0, 0.25], ["O", "6g", 0.7191, 0, 0]], "relaxed_in": "r²SCAN", "starting_structure": "a calculated one from the Open Quantum Materials Database"}, "ground_state": {"method": "r²SCAN", "program": "dft", "energy_above_hull_meV_per_atom": 66, "magnetic_order": "antiferromagnetic", "kind_of_order_is_decided_in_this_method": false}, "notes_on_the_results": {"notes": ["The plasma frequency is 0.15 eV in the ab plane and 4.40 along c, with a root mean square of 2.55.", "The resistivity times λ is 3800 × 10⁻¹⁶ Ω m² in the ab plane and 9.76 along c, with a harmonic mean of 29.1. A product of over 999 isn't given as a value, since it is only rough, and the k-mesh's noise can make it far too low.", "These figures aren't quite converged: between the two densest k-meshes that were used, the lowest, the middle and the highest plasma frequency differ by 0.06, 0.00 and 0.00 eV.", "A plasma frequency under 0.2 eV may be mostly the k-mesh's noise.", "Its free electrons move almost only along one direction. Such a metal often opens a gap by a Peierls distortion, which needs a larger cell or less symmetry than the relaxation allows.", "The remaining notes are on the crystal's structure and ground state.", "The crystal lies 66 meV per atom above another structure of this formula, a measured one (COD 1533864) in space group Pnma.", "The magnetic order is undecided, since the lowest states are too close to rank with confidence.", "The ground state leaves out spin–orbit coupling, which is strong on Ru, and can change or remove the moments, and with them the order and any gap."]}, "run_times": {"this_property": ["r²SCAN single point with band energies, 45 runs (20 atoms, 500 k-points, spin-polarised): from 70 s (bands at 60 k-points) to 2.5 min (bands at 655 k-points) on 16 vCPUs (AMD EPYC), summing to 94 min.", "BoltzTraP2, band interpolation and Boltzmann transport, 5 runs (20 atoms, 16 bands): from 2 s (60 irreducible k-points) to 27 s (2,366 irreducible k-points) on 4 vCPUs (AMD EPYC), summing to 45 s.", "BoltzTraP2, band interpolation and Boltzmann transport, 2 runs (20 atoms, 16 bands): 2.7 min (6,290 irreducible k-points) and 9.6 min (13,104 irreducible k-points) on 32 vCPUs (Intel Xeon).", "Together these used 32 vCPU-hours."]}}